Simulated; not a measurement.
{"formula": "Sc4Te4Se", "space_group": "C2/m", "property": "relaxed structure and formation energy", "method": {"name": "r²SCAN+rVV10", "program": "dft", "known_error": "On compounds with a large volume per atom in our tests, it missed measured formation enthalpies by 0.06 eV per atom and volumes by 1.7% on average. Its competing phases and elements may have used any of our builds. Put on one zero, their energies agreed within 0.13 meV per atom in nine of ten, but about one magnetic run in fifty ended in another state."}, "notes": ["A learned potential took the relaxation's first steps, and DFT finished it. No distortion of lower symmetry was looked for, except any that an order of spins or orbitals brings, so the crystal may be unstable against one.", "The values with spin–orbit coupling rest on a further run, with no atom moved. All the others leave it out.", "The hull is built from a list of measured and predicted phases of these elements, in the same method. Most of those were relaxed by a learned potential and then loosely by DFT, which in a few left the potential's cell as it was.", "In our tests the cohesive energies of 22 transition metals missed by 0.4 eV per atom on average, and a compound carries its elements' errors in proportion.", "The states at the Fermi level are averaged over about 0.1 eV.", "A label such as Sc1 counts that element's sites, in the structure's order.", "The formation energy is relative to hcp Sc (ferromagnetic in r²SCAN+rVV10, unlike the real metal; the moments lower that metal by about 40 meV per Sc atom), trigonal Te and trigonal Se.", "Our list of phases has no other structure of this formula, so none was compared."], "structure": {"cell": {"a": 13.486, "b": 4.03, "c": 9.951, "beta": 120.02}, "sites": [["Sc", "4i", 0.1933, 0, 0.2946], ["Sc", "4i", 0.4088, 0, 0.0919], ["Te", "4i", 0.1946, 0, 0.7972], ["Te", "4i", 0.4024, 0, 0.5967], ["Se", "2a", 0, 0, 0]], "relaxed_in": "r²SCAN+rVV10", "before_relaxation": {"source": "a calculated one from the Alexandria database", "space_group": "C2/m", "cell": {"a": 13.555, "b": 4.05, "c": 10.019, "beta": 120.15}, "sites": [["Sc", "4i", 0.1924, 0, 0.2932], ["Sc", "4i", 0.4082, 0, 0.091], ["Te", "4i", 0.1934, 0, 0.7957], ["Te", "4i", 0.4022, 0, 0.5967], ["Se", "2a", 0, 0, 0]]}}, "values": {"formation_energy_eV_per_atom": -1.521, "energy_above_hull_meV_per_atom": 33, "cohesive_energy_eV_per_atom": 4.81, "band_gap_eV": 0.0, "states_at_fermi_level_per_eV_per_atom": 0.44, "unenhanced_sommerfeld_coefficient_mJ_per_K2_per_mol_of_atoms": 1.04, "density_g_per_cm3": 5.46, "volume_Å3_per_atom": 26.01, "magnetic_order": "none", "formation_energy_with_spin_orbit_eV_per_atom": -1.513, "band_gap_with_spin_orbit_eV": 0.0, "states_at_fermi_level_with_spin_orbit_per_eV_per_atom": 0.44, "dimensions_of_bonding": 3, "is_polar": false, "nearest_neighbours_Å": {"Sc–Se": 2.74, "Sc–Te": 2.86}, "neighbours": {"Sc1": "1 Se at 2.78 Å and 5 Te (2 at 2.88, 1 at 2.92 and 2 at 2.93 Å) [ScSeTe₅ octahedron]", "Sc2": "2 Se at 2.74 Å and 4 Te (1 at 2.86, 1 at 2.91 and 2 at 2.96 Å) [ScSe₂Te₄ octahedron, angles 86 to 94°]", "Te1": "5 Sc (1 at 2.91, 2 at 2.93 and 2 at 2.96 Å)", "Te2": "4 Sc (1 at 2.86, 2 at 2.88 and 1 at 2.92 Å)", "Se": "6 Sc (4 at 2.74 and 2 at 2.78 Å)"}, "shortest_distances_of_other_pairs_Å": {"Sc–Sc": 3.73}, "lowest_mixture_of_other_formulas": [{"formula": "Sc5Te6", "space_group": "P-3m1", "share_of_atoms": 0.407, "formation_energy_eV_per_atom": -1.443, "structure_is_by_analogy": true}, {"formula": "Sc3Te4", "space_group": "Pbam", "share_of_atoms": 0.389, "formation_energy_eV_per_atom": -1.455, "structure_is_by_analogy": true}, {"formula": "Sc5Se6", "space_group": "C2/m", "share_of_atoms": 0.204, "formation_energy_eV_per_atom": -1.963, "structure_is_from": "Alexandria"}], "energy_above_that_mixture_meV_per_atom": 33}, "notes_on_the_results": {"notes": ["Through its 5 Te and 1 Se, Sc1 shares edges with 9 Sc, and corners with 4 Sc (Sc–Se/Te–Sc 174 to 180°). Through its 4 Te and 2 Se, Sc2 shares edges with 10 Sc, and corners with 5 Sc (Sc–Se/Te–Sc 174 to 180°).", "The relaxed crystal is itself among the listed phases, one from Alexandria.", "No lower state came from starting with parallel or opposed spins."]}, "run_times": {"relaxation_and_ground_state": ["The learned potential PET-MAD, first guess at the structure, which DFT may not use (9 atoms): 13 s on 4 vCPUs (Intel Xeon).", "r²SCAN+rVV10 single point, 3 runs (9 atoms): from 8 s (144 k-points, light settings) to 17 s (48 k-points, spin-polarised) on 4 vCPUs (AMD EPYC), summing to 40 s.", "r²SCAN+rVV10 single point, 10 runs: from 7 s to 15 s (both of those: 9 atoms, 144 k-points, spin-polarised, light settings) on 16 vCPUs (AMD EPYC), summing to 1.7 min.", "r²SCAN+rVV10 relaxation (9 atoms, 180 k-points, 5 steps): 11 s on 16 vCPUs (AMD EPYC).", "r²SCAN+rVV10 single point with band energies (9 atoms, 200 k-points, bands at 239 k-points): 18 s on 16 vCPUs (AMD EPYC).", "r²SCAN+rVV10 single point with density of states (9 atoms, 108 k-points, 864-point k-mesh for the density of states): 8 s on 16 vCPUs (AMD EPYC).", "r²SCAN+rVV10+SOC single point with density of states (9 atoms, 108 k-points, 864-point k-mesh for the density of states): 30 s on 16 vCPUs (AMD EPYC).", "Together these used 48 vCPU-minutes."]}}